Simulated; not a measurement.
{"formula": "Ni3Cu2Ga2", "space_group": "C2/m", "property": "orbital make-up of the electronic states", "method": {"name": "r²SCAN, with Löwdin's projections of the states", "program": "our DFT code", "known_error": "In our tests on 61 crystals, our DFT code and VASP agreed within 0.05 eV on a centre and 1 point on a share nine times in ten, but another choice of orbitals often changes a share by 10 to 60% of itself, and typically moves a centre by 0.1 eV, or by 0.3 for an early metal's d and 0.7 for a metal's p."}, "notes": ["Our DFT code projects the states on free atoms' orbitals, made orthogonal by Löwdin's method, and our own script averages over energy, so counts and shares are approximate.", "A shell's centre is the mean energy of the middle 80% of its filled states, over all its element's atoms, and its marks are the means around their 10% and 90% points. Its count includes its share of the bonds, so a formally empty shell has one too.", "Energies are from the Fermi level, and states are counted down to −12 eV, or −17 for Ga 4s and Ga 4p. A shell may have gaps between its marks, so its centre is a mean and needn't be a level. Weight in a distant band can pull a mark far out, and the centre too.", "Densities of states are of both spins, and are converged to about 5%, except beside narrow peaks and in dips. Those at the Fermi level are averaged over about 0.1 eV, so beside a steep edge they take in its tail.", "The rest of the states lies in shells that aren't named, such as most elements' outer s, or in no orbital, as between the atoms. Most metals' empty p shells aren't projected on, so their neighbours' counts and shares take in part of that weight."], "values": {"filled_shells": {"Ni 3d": {"electrons_per_atom": 8.9, "centre_eV": -1.8, "lower_mark_eV": -3.7, "upper_mark_eV": -0.6}, "Cu 3d": {"electrons_per_atom": 9.7, "centre_eV": -3.32, "lower_mark_eV": -4.5, "upper_mark_eV": -1.9}, "Ga 4s": {"electrons_per_atom": 1.3, "centre_eV": -7.45, "lower_mark_eV": -9.9, "upper_mark_eV": -2.4}, "Ga 4p": {"electrons_per_atom": 2.6, "centre_eV": -4.16, "lower_mark_eV": -7.6, "upper_mark_eV": -1.1}}, "states_at_the_fermi_level_per_eV_per_atom": 0.49, "mean_states_per_eV_per_atom_in_ranges_from_the_fermi_level": {"−1.5 to 0 eV": 1.4, "−0.3 to 0 eV": 0.63, "0 to 0.3 eV": 0.42, "0 to 1.5 eV": 0.33}, "shares_at_the_fermi_level_percent": {"Ni 3d": 61, "Ga 4p": 17, "Cu 3d": 6, "Ga 4s": 5, "the rest": 11}, "states_at_the_fermi_level_per_eV_per_atom_of_its_element": {"Ni 3d": 0.7, "Cu 3d": 0.1, "Ga 4s": 0.078, "Ga 4p": 0.29}}, "structure": {"cell": {"a": 7.668, "b": 3.668, "c": 5.923, "beta": 100.9}, "sites": [["Ni", "2a", 0, 0, 0], ["Ni", "4i", 0.2811, 0, 0.8504], ["Cu", "4i", 0.1407, 0, 0.42], ["Ga", "4i", 0.4224, 0, 0.2564]], "relaxed_in": "r²SCAN", "starting_structure": "a calculated one from the Alexandria database"}, "ground_state": {"method": "r²SCAN", "program": "our DFT code", "energy_above_hull_meV_per_atom": 69, "magnetic_order": "none"}, "notes_on_the_results": {"notes": ["Within 1.5 eV of the Fermi level the density of states, per eV and atom and averaged over about 0.1 eV, is highest (2.12) at −1.30 eV. Within 1.5 eV of the Fermi level it is lowest (0.28) at the upper end of that range."]}, "run_times": {"this_property": ["Our DFT code, r²SCAN single point with density of states (7 atoms, 726 k-points, 4,800-point k-mesh for the density of states): 23 s on 16 vCPUs (AMD EPYC)."]}}